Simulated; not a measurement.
{"formula": "YAl3N4", "space_group": "Cm", "property": "point defect", "of": {"defect": "N on Al's site", "site": ["Al", "2a", 0.7509, 0, 0.4139]}, "method": {"name": "HSE06 supercell at one k-point, with the atoms relaxed from where r²SCAN left them after a search in PBEsol, and corrected for its size, with r²SCAN's changes of energy in a larger supercell of 144 atoms", "program": "VASP 6.6.1, with our DFT code for the band gap and the permittivities, and pydefect 0.10.1 for the correction", "known_error": "This sort of defect wasn't checked systematically, but donors' levels deeper than 0.1 eV were 0.3 eV from measured ones on average, and anion vacancies' 0.5 eV; those tests had no larger supercell and no relaxation in the hybrid."}, "notes": ["The remaining notes are on the crystal's structure and ground state.", "The gap in r²SCAN is typically 20 to 30% too narrow, by our tests."], "caution": "Some of these results are doubtful; see the notes after them.", "structure": {"cell": {"a": 11.845, "b": 3.27, "c": 5.734, "beta": 118.32}, "sites": [["Y", "2a", 0, 0, 0], ["Al", "2a", 0.236, 0, 0.8851], ["Al", "2a", 0.4981, 0, 0.4855], ["Al", "2a", 0.7509, 0, 0.4139], ["N", "2a", 0.0531, 0, 0.6809], ["N", "2a", 0.3038, 0, 0.2897], ["N", "2a", 0.5733, 0, 0.2668], ["N", "2a", 0.7878, 0, 0.784]], "relaxed_in": "r²SCAN", "starting_structure": "an ordered model of a disordered alloy, made by putting other elements into a structure from the Materials Project or the Crystallography Open Database and relaxing it with the learned potential PET-OMat"}, "values": {"host_band_gap_eV": 3.74, "stable_charges": [1, 0, -2, -3], "further_charges_may_be_stable": true, "transition_levels": [{"charges": "+1/0", "above_valence_band_eV": 1.13, "below_conduction_band_eV": 2.6}, {"charges": "0/-2", "above_valence_band_eV": 2.42, "below_conduction_band_eV": 1.32}, {"charges": "-2/-3", "above_valence_band_eV": 2.89, "below_conduction_band_eV": 0.85}]}, "ground_state": {"method": "r²SCAN", "program": "our DFT code", "energy_above_hull_meV_per_atom": 276, "magnetic_order": "none"}, "notes_on_the_results": {"notes": ["Charges from +2 to −4 were calculated, in a supercell of 72 atoms whose images lie 9.8 Å apart. There, at one mean-value k-point, away from Γ, VASP relaxed 89 defect structures with PBEsol, and then, with r²SCAN, the best at each charge that the defect held. A relaxation stops, often at its first step in the second functional, once it is predicted to gain under 4 meV more in the first or 8 meV in the second, and that gain is counted. One that runs out of steps may have up to 50 meV left. The size correction (after Kumagai and Oba) uses a static permittivity of 9.6 to 11.5 by axis. Each of three sites of Al had its own search through the charges. The numbers here are for the site Al3, on which the defect costs least in r²SCAN, to within 0.05 eV, at a charge of 0.", "VASP then relaxed the perfect cell and seven of the defect's structures in HSE06, on the same lattice. The perfect cell's atoms moved by up to 0.01 Å, which gained 0.02 eV, and the defect's structures were given the same moves beforehand. The valence-band top is the perfect cell's highest level, moved by r²SCAN's step from its k-point to the true top. The gap of 3.74 eV is HSE06's by our DFT code on r²SCAN's structure, plus the 0.03 eV by which relaxing widened it at the cell's k-point.", "With r²SCAN, VASP also relaxed the states that are stable or nearly so in a larger supercell, of 144 atoms whose images lie 12.4 Å apart, and corrected them likewise. That changed their energies by +0.11 eV at +1, +0.21 eV at 0, +0.24 eV at −1, −0.04 eV at −2, +0.01 eV at −3 and +0.14 eV at −4. HSE06 wasn't run in that cell, and its energies at those charges are given the same changes.", "As the Fermi level rises through the gap, the defect's charge seems to go from +1 to 0, then −2, then −3. (+1/0) lies 1.13 eV above the valence-band top and 2.60 eV below the conduction-band bottom. (0/−2) lies 2.42 eV above the valence-band top and 1.32 eV below the conduction-band bottom. It takes more than one electron at once, but there the charge −1 lies 0.00 eV higher, so near that a negative U isn't shown. (−2/−3) lies 2.89 eV above the valence-band top and 0.85 eV below the conduction-band bottom.", "Counting from the valence-band top, the study from r²SCAN's energies, in HSE06's gap of 3.71 eV on r²SCAN's structure, has (+1/0) at 1.19 eV; (0/−1) at 2.45 eV; (−1/−2) at 2.55 eV; (−2/−3) at 2.84 eV.", "At a charge of +1, with one unpaired electron and 77% of the atoms' spin on one N, it has 2 N at 1.26 to 1.36 Å, where Al had 4 N at 1.86 to 2.00 Å, and lies 0.9 Å off the site. At a charge of 0, it has 2 N at 1.27 to 1.36 Å, where Al had 4 N at 1.86 to 2.00 Å, and lies 1.0 Å off the site. At a charge of −2, it has 1 N at 1.26 Å, where Al had 4 N at 1.86 to 2.00 Å, and lies 2.3 Å off the site, and one N atom has moved 0.9 Å away from the defect's site. At a charge of −3, with one unpaired electron and 85% of the atoms' spin on two N, it has 1 N at 1.38 Å, where Al had 4 N at 1.86 to 2.00 Å, and lies 2.3 Å off the site, and one N atom has moved 1.0 Å away from the defect's site.", "At a charge of +2 the run of a structure that isn't among the stable ones in r²SCAN didn't finish soundly, and is left out.", "The defect's own relaxation in HSE06 gained 0.19 eV at +1, 0.06 eV at 0, 0.02 eV at −1, 0.04 eV at −2, 0.02 eV at −3 and 0.02 eV at −4.", "The following capture's numbers are only for information, and aren't settled, since one of its two states isn't counted as stable. At a charge of −2 the defect can capture a hole from the valence-band top, which frees 2.42 eV. The atoms then rearrange, by 13.9 amu^½ Å in mass-weighted distance, and give 1.54 eV to phonons, so the emission peaks at 0.88 eV. Of that relaxation, 0.18 eV is the correction for the cell's size, mostly for the ions' polarisation beyond it. The motion and its forces are only those within the cell. An atom moves by 1.5 Å or more, so that distance is too long if a like site lies nearer. By the forces that set off that motion, the phonons' mean energy is 79 meV, and so the Huang–Rhys factor is 19. That makes the band 0.82 eV wide at half its height in the cold, and 0.86 eV at 300 K. The two states' parabolas cross 0.12 eV up, which is the classical barrier to capture without light. Any error in HSE06's gap passes into these energies. This capture is at the level (−1/−2), 2.42 eV above the valence-band top and 1.32 eV below the conduction-band bottom. That isn't among the levels above, since the state at a charge of −1 misses being stable by 0.00 eV where it comes nearest. In that state, with one unpaired electron and 59% of the atoms' spin on one N, it has 2 N at 1.37 to 1.44 Å, where Al had 4 N at 1.86 to 2.00 Å, and lies 0.9 Å off the site.", "The levels on the other sites are only for information, and are from r²SCAN's energies in the first supercell, counted from HSE06's valence-band top. On Al2 it costs 0.32 eV more in mid-gap, and has (+2/0) at 1.05 eV; (0/−1) at 2.60 eV. On Al1 it costs 0.92 eV more in mid-gap, and has (+2/0) at 1.15 eV; (0/−1) at 2.06 eV; (−1/−2) at 2.26 eV; (−2/−3) at 2.88 eV; (−3/−4) at 3.36 eV.", "At a charge of −2 and −3 it has moved so far that it is really an interstitial beside a vacancy. Only the nearest neighbours are listed, so longer bonds may be left out. An element's sites are numbered in the order in which the structure lists them.", "The study in r²SCAN has these doubts, which the hybrid hasn't tested. A separate search, for the crystal's doping limits, found this defect lower in the first supercell, with a formation energy at the valence-band top of 2.94 eV at a charge of +2, though perhaps on another site. So a stable charge or a level may be missing or wrong here.", "HSE06 often makes so wide a gap too narrow, by a few tenths of an eV or, in the widest, by over 2 eV, so levels may lie further from one edge or both than is given, and one just inside the true gap may be missed."]}, "run_times": {"this_property": ["Our DFT code, r²SCAN single point (8 atoms, 96 k-points): 4 s on 4 vCPUs (AMD EPYC).", "Our DFT code, HSE06 single point with band energies (8 atoms, 108 k-points, bands at 3 k-points): 39 s on 16 vCPUs (AMD EPYC).", "Our DFT code, r²SCAN single point with band energies (8 atoms, 225 k-points, bands at 4 k-points): 8 s on 4 vCPUs (AMD EPYC).", "Our DFT code, r²SCAN DFPT Γ-point phonons, permittivity and Born charges with their ground state (8 atoms, 96 k-points, further k-points of its own for the field's response): 10 s on 16 vCPUs (AMD EPYC).", "pydefect, finite-size charge corrections, 95 runs: 2 to 3 s each on 4 vCPUs, summing to 3.8 min.", "Its runs, timed or not, include those on the perfect crystal, and the semilocal search for the defect's structures."]}}